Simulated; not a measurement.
{"formula": "Ag3AsSe4", "space_group": "Pmn2_1", "property": "dielectric response", "method": {"name": "r²SCAN perturbation theory for the field, and r²SCAN+rVV10 finite displacements for the vibrations, at 0 K", "program": "dft", "known_error": "In our tests against measurements, in r²SCAN, electronic permittivities over 5, in transition metals' compounds, were typically 16% too high (12 crystals), and static ones under 20 in those compounds were 13% off (10, mostly measured at room temperature)."}, "notes": ["In our tests on crystals that have gaps under 1.5 eV and no Pb or Bi, the electronic permittivity was up to 40% off.", "The indices and the reflectance, at normal incidence, hold well below the gap and above the vibrations, and the polarisability is by Clausius and Mossotti's relation. A single permittivity is a mean over directions, and the single index and the reflectance follow from the mean electronic permittivity. The principal indices are listed lowest first, and the birefringence is their spread.", "Tensors have x along a and y in the plane of a and b, and a Born tensor is that of the atom at its site's listed position, with a row for each direction of the field. An element's sites are numbered in the structure's order.", "The listed frequencies are harmonic, at Γ and transverse, with each degenerate set given once. Stability away from Γ wasn't calculated.", "The static permittivity is for a cell that keeps its shape, so it leaves out any part from a piezoelectric strain.", "The remaining notes are on the crystal's structure and ground state.", "r²SCAN+rVV10 puts Cu's and Ag's filled d levels too high, so such a compound's gap is typically 0.6 to 1.1 eV too narrow, and can close."], "caution": "Some of these results are doubtful; see the notes after them.", "values": {"static_permittivity": 13.1, "electronic_permittivity": 10.6, "ionic_permittivity": 2.51, "refractive_index": 3.26, "principal_refractive_indices": [3.166, 3.282, 3.317], "birefringence": 0.151, "reflectance_below_the_gap": 0.281, "electronic_polarisability_Å3_per_formula_unit": 35.8, "static_permittivity_tensor": [[13.9, 0, 0], [0, 12.2, 0], [0, 0, 13.2]], "electronic_permittivity_tensor": [[11.0, 0, 0], [0, 10.0, 0], [0, 0, 10.8]], "born_charges_e": [{"site": "Ag1", "mean": 1.07, "tensor": [[1.37, 0, 0], [0, 1.11, -0.1], [0, 0.03, 0.72]]}, {"site": "Ag2", "mean": 1.11, "tensor": [[0.99, 0.04, 0.09], [-0.03, 1.23, 0.12], [-0.06, 0.06, 1.11]]}, {"site": "As", "mean": 2.36, "tensor": [[2.7, 0, 0], [0, 1.96, 0.38], [0, -0.49, 2.43]]}, {"site": "Se1", "mean": -0.92, "tensor": [[-0.58, 0, 0], [0, -1.71, -0.15], [0, 0.07, -0.46]]}, {"site": "Se2", "mean": -1.6, "tensor": [[-0.94, 0, 0], [0, -1.44, -0.16], [0, 0.03, -2.43]]}, {"site": "Se3", "mean": -1.56, "tensor": [[-2.26, 0.6, -0.5], [0.16, -1.19, -0.1], [-0.42, -0.06, -1.24]]}], "infrared_active_frequencies_cm-1": [25, 36, 39, 42, 47, 52, 56, 58, 58, 60, 71, 83, 90, 92, 104, 111, 122, 124, 132, 133, 146, 156, 157, 170, 177, 180, 184, 184, 197, 202, 260, 267, 271, 273, 279], "permittivity_that_each_adds": [0.01, 0.01, 0.02, 0.08, 0.02, 0.0, 0.01, 0.19, 0.27, 0.04, 0.36, 0.12, 0.02, 0.3, 0.08, 0.01, 0.06, 0.01, 0.01, 0.0, 0.08, 0.04, 0.01, 0.01, 0.02, 0.04, 0.01, 0.07, 0.01, 0.04, 0.28, 0.16, 0.04, 0.02, 0.07], "other_optical_frequencies_cm-1": [7, 27, 44, 54, 93, 114, 126, 161, 170, 265], "highest_polar_longitudinal_frequency_cm-1": 282}, "structure": {"cell": {"a": 7.97, "b": 7.41, "c": 6.663}, "sites": [["Ag", "2a", 0, 0.1628, 0], ["Ag", "4b", 0.2002, 0.2793, 0.3707], ["As", "2a", 0, 0.7996, 0.3997], ["Se", "2a", 0, 0.0755, 0.576], ["Se", "2a", 0, 0.8135, 0.0469], ["Se", "4b", 0.2354, 0.6293, 0.4984]], "relaxed_in": "r²SCAN+rVV10", "starting_structure": "a calculated one from the Alexandria database"}, "ground_state": {"method": "r²SCAN+rVV10", "program": "dft", "energy_above_hull_meV_per_atom": 39, "magnetic_order": "none"}, "notes_on_the_results": {"notes": ["The least direct gap is only 0.41 eV in r²SCAN+rVV10, whose gaps are usually too narrow, so the electronic permittivity and the figures that grow with it may be too large. In our tests r²SCAN's ε∞ was 7% above measurement in GaAs, but 29% in Cu₂O, whose band edge has d states.", "Of the 2.51 that the ions add to the mean permittivity, 0.36 comes from the vibration at 71 cm⁻¹ (kinetic energy 87% Ag and 12% Se), 0.30 from that at 92 cm⁻¹ (57% Ag and 35% Se) and 0.28 from that at 260 cm⁻¹ (61% As and 39% Se). The lowest vibration that adds 0.1 or more is at 58 cm⁻¹ (73% Ag, 17% Se and 11% As), and adds 0.19. The polar vibrations' mean frequency, weighted by what each adds and taken over inverse squares, is 83 cm⁻¹. That leaves out those under 42 cm⁻¹, which together add only 0.04.", "The lowest optical vibration's kinetic energy is 54% Se and 41% Ag, and the highest one's 66% As and 34% Se.", "The lowest frequency is too near zero to tell whether the crystal would distort, since for such a vibration a real one under 20 cm⁻¹ can't be told from an imaginary one.", "The stiffness against its softest strain is too small, or too uncertain, to tell whether the structure is mechanically stable.", "The remaining notes are on the crystal's structure and ground state.", "The crystal's relaxation moved far from the starting structure.", "An estimate puts this formula's other structure higher. It rests on a stored DFT result in the DFT code's r²SCAN, shifted by a fit to the scale of the DFT code's r²SCAN+rVV10. Only the shift depends on a structure that a learned potential relaxed."]}, "run_times": {"this_property": ["r²SCAN+rVV10 finite-difference Γ-point phonons with their ground state (16 atoms, 120 k-points): 16 min on 16 vCPUs (Intel Xeon).", "r²SCAN DFPT permittivity and Born charges with their ground state (16 atoms, 120 k-points, further k-points of its own for the field's response): 10 min on 4 vCPUs (AMD EPYC 9R45).", "Together these used 4.9 vCPU-hours."]}}